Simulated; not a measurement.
{"formula": "Ca4Te3I2", "space_group": "C2/m", "property": "band gap", "method": {"name": "HSE06, without phonons or spin–orbit coupling, but for the values that name the coupling", "program": "dft", "known_error": "In our tests on 150 semiconductors to which it gave 1 to 4 eV, HSE06 missed the measured gap by 0.3 eV on average, and was up to about 1 eV too narrow in ionic ones."}, "notes": ["The change that spin–orbit coupling makes to the gap is from HSE06 made self-consistent with it.", "In our tests on 16 gaps under 4 eV, HSE06 with the coupling was 0.2 eV narrower than measured on average, and it can be 1 eV narrower in an ionic crystal.", "Coordinates of k are in the reciprocal axes of the conventional cell."], "values": {"band_gap_eV": 2.85, "gap_type": "indirect", "valence_top_at": "Γ", "conduction_bottom_at": "zone-boundary point k = (1, 0, 0)", "least_direct_gap_eV": 3.14, "least_direct_gap_at": "zone-boundary point k = (1, 0, 0)", "band_gap_with_spin_orbit_eV": 2.56, "least_direct_gap_with_spin_orbit_eV": 2.96}, "structure": {"cell": {"a": 14.874, "b": 4.466, "c": 11.043, "beta": 119.68}, "sites": [["Ca", "4i", 0.2057, 0, 0.2904], ["Ca", "4i", 0.3936, 0, 0.0941], ["Te", "2a", 0, 0, 0], ["Te", "4i", 0.195, 0, 0.7964], ["I", "4i", 0.3944, 0, 0.6043]], "relaxed_in": "r²SCAN+rVV10", "starting_structure": "a calculated one from the Alexandria database"}, "ground_state": {"method": "r²SCAN+rVV10", "program": "dft", "energy_above_hull_meV_per_atom": 44, "band_gap_eV": 2.39, "band_gap_with_spin_orbit_eV": 2.13, "magnetic_order": "none"}, "run_times": {"this_property": ["HSE06 single point with band energies (9 atoms, 30 k-points, bands at 5 k-points): 14 s on 16 vCPUs (Intel Xeon).", "HSE06 single point (9 atoms, 16 k-points): 10 s on 16 vCPUs (Intel Xeon).", "HSE06+SOC single point (9 atoms, 16 k-points): 62 s on 16 vCPUs (Intel Xeon).", "Together these used 23 vCPU-minutes."]}}